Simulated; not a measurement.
{"formula": "Rb2Pd3HfS6", "space_group": "Fmmm", "property": "refractive index and optical absorption", "method": {"name": "r²SCAN by independent particles, moved to HSE06's gap, without excitons, local fields, phonons or spin–orbit coupling", "program": "dft", "known_error": "In our tests on 54 crystals with direct gaps over 1.2 eV, it missed the refractive index measured below the gap by 3% on average, while Abbe numbers were about a quarter too high, and absorption near the edge was often only half the measured."}, "notes": ["The onsets share the error of HSE06's gap. In our tests on nine compounds of Pd, Pt or Ir without moments, none an oxide, fluoride or chloride, HSE06 missed the measured gap by 0.3 eV on average, either way.", "Coordinates of k are in the reciprocal axes of the conventional cell.", "The remaining notes are on the crystal's structure and ground state.", "The gap in r²SCAN is typically 20 to 30% too narrow, by our tests."], "structure": {"cell": {"a": 9.691, "b": 14.525, "c": 16.742}, "sites": [["Rb", "8f", 0.25, 0.25, 0.25], ["Rb", "8h", 0, 0.1948, 0], ["Pd", "8g", 0.3306, 0, 0], ["Pd", "16n", 0.1649, 0, 0.1619], ["Hf", "8i", 0, 0, 0.3329], ["S", "16m", 0, 0.1054, 0.2088], ["S", "32p", 0.1806, 0.1067, 0.3954]], "relaxed_in": "r²SCAN", "starting_structure": "a guess, made by putting other elements into another crystal's structure, and relaxing or resizing it with learned potentials"}, "values": {"refractive_index_at_long_wavelengths": 2.5, "electronic_permittivity": 6.25, "refractive_index_at_589_nm": 2.77, "refractive_index_at_589_nm_by_polarisation": {"along a": 2.9, "along b": 2.58, "along c": 2.83}, "birefringence_at_long_wavelengths": 0.196, "birefringence_at_589_nm": 0.32, "abbe_number": null, "onset_of_direct_absorption_at_1_per_μm_eV": 2.71, "onset_above_band_gap_eV": 0.53, "onset_of_direct_absorption_at_10_per_μm_eV": 2.84, "direct_absorption_at_589_nm_per_μm": 0, "efficiency_of_an_ideal_solar_cell_0.5_μm_thick_by_direct_absorption_percent": 8.0}, "ground_state": {"method": "r²SCAN", "program": "dft", "energy_above_hull_meV_per_atom": 0, "magnetic_order": "none"}, "notes_on_the_results": {"notes": ["Every transition is moved up by 0.80 eV, which makes the least direct gap 2.30 eV, as in HSE06. The band gap in HSE06 is 2.19 eV, and without phonons nothing is absorbed between the two.", "The transition across r²SCAN's least direct gap, at a point near k = (0.86, 0, 0), is forbidden or nearly so: its Kane energy 2|p|²/m is under 0.01 eV. The first transition at that point whose mean Kane energy is 1 eV or more lies 0.55 eV higher.", "Direct absorption that is under 1 per μm, but can still matter in a thick piece, begins at the least direct gap of 2.30 eV.", "Some polarisation reaches 1 per μm at 2.55 eV, and at 2.80 eV all of them do, a spread of 0.26 eV. By axis, it is first reached at 2.79 eV along a, 2.55 eV along b and 2.80 eV along c.", "Up to 9 eV, the mean ε₂, smoothed by 0.1 eV, has peaks of 9.3 at 3.5 eV, 7.6 at 4.3 eV and 5.6 at 6.8 eV.", "The mean index rises by 0.3419 from 656 to 486 nm, for an Abbe number of 5.2, which doesn't count, since the crystal absorbs at or near those wavelengths.", "Sunlight (AM1.5G) offers 10.8 mA/cm² above the band gap of 2.19 eV, of which a film 500 nm thick on a mirror, with no reflection at its front, absorbs 4.7 by direct transitions. With only the radiative loss of a perfect absorber with that gap, a film's efficiency would be 8.0%."]}, "run_times": {"this_property": ["HSE06 single point with band energies (24 atoms, 3×3×3 k-mesh, bands at 8 k-points): 70 s on 32 vCPUs (Intel Xeon).", "r²SCAN single point with independent-particle optics (24 atoms, 32 k-points, 282 bands, k·p interpolation between the k-points): 6.3 min on 4 vCPUs (Intel Xeon).", "r²SCAN single point with independent-particle optics (24 atoms, 32 k-points, 1 k-point for the optics, 82 empty bands): 93 s on 4 vCPUs (Intel Xeon).", "Together these used 69 vCPU-minutes."]}}